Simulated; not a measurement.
{"formula": "La12CuIn3", "space_group": "P4/mmm", "property": "Bader charges", "method": {"name": "r²SCAN, with Bader's analysis of the density", "program": "our DFT code", "known_error": "In our tests on over 100 crystals, our DFT code's and VASP's mean charges of an element differed by 0.01 e in the median, and by about 0.3 e at most, in perchlorates, where our DFT code's match a calculation with all the electrons."}, "notes": ["Sites are numbered by element in the order of the structure's list, and are given only where an element's atoms differ by 0.05 e or more.", "A Bader charge is not an oxidation state: in a salt it's usually smaller, and in an alloy it also counts how the atoms share the space.", "Our own script averages the atoms' charges, and gives any maximum of the density on a bond between two like atoms of a non-metal or metalloid to those atoms.", "Electrons between the atoms, as in an electride, count as an atom's unless the density has a maximum there."], "caution": "The crystal's structure or ground state is in some doubt; see the notes after the results.", "structure": {"cell": {"a": 5.074, "c": 19.832}, "sites": [["La", "1a", 0, 0, 0], ["La", "1b", 0, 0, 0.5], ["La", "2g", 0, 0, 0.2407], ["La", "4i", 0, 0.5, 0.1161], ["La", "4i", 0, 0.5, 0.372], ["Cu", "1c", 0.5, 0.5, 0], ["In", "1d", 0.5, 0.5, 0.5], ["In", "2h", 0.5, 0.5, 0.2435]], "relaxed_in": "r²SCAN", "starting_structure": "a calculated one from the Alexandria database"}, "values": {"mean_charges_e": {"La": 0.55, "Cu": -1.39, "In": -1.72}, "charges_of_unlike_sites_e": {"La1": 0.31, "La2": 0.56, "La3": 0.6, "La4": 0.53, "La5": 0.59}, "mean_basin_volumes_Å3": {"La": 29.8, "Cu": 30.2, "In": 40.8}}, "ground_state": {"method": "r²SCAN", "program": "our DFT code", "energy_above_hull_meV_per_atom": 63, "magnetic_order": "ferrimagnetic", "kind_of_order_is_decided_in_this_method": false}, "notes_on_the_results": {"notes": ["The remaining notes are on the crystal's structure and ground state.", "The magnetic order is undecided, since the lowest states are too close to rank with confidence. DFT often gives a metal weak moments that the real one lacks, so this one's may not be real."]}, "run_times": {"this_property": ["Our DFT code, r²SCAN single point with Bader charges (16 atoms, 512 k-points, spin-polarised): 2.3 min on 16 vCPUs (AMD EPYC)."]}}